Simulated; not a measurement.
{"formula": "Cs2LiVO4", "space_group": "Cmc2_1", "property": "shifts of the vibrations at Γ with pressure", "method": {"name": "harmonic modes at Γ, from force constants by perturbation theory in r²SCAN, in cells with 2% less and more volume, with the shape and atoms relaxed", "program": "The DFT code, with our own scripts for the modes and their slopes", "known_error": "In our tests on 14 insulators without moments, half of 62 measured slopes, all under 10 cm⁻¹ per GPa, were met within 0.4, and nine in ten within 1.1."}, "notes": ["A Grüneisen parameter is −d ln ν/d ln V, and a slope is that times the frequency over the bulk modulus, both at zero pressure and 0 K.", "Under 50 cm⁻¹ neither a Grüneisen parameter nor a slope counts as a value, since a small error in the forces can change them much.", "In our tests, two codes' Grüneisen parameters differed by up to 0.15 for lines above 170 cm⁻¹, and mostly by up to 0.4 for those from 90 to 150, and none under 90 was compared. For a line near 90 cm⁻¹ that pressure softens fast, they were −5.9 and −4.4.", "Polar modes are taken at their transverse frequencies.", "The remaining notes are on the crystal's structure and ground state.", "In a chromate or an alkali metal's vanadate, the gap in r²SCAN can be too wide, as four were by 15 to 23% in our tests."], "values": {"highest_mode_slope_cm-1_per_GPa": 6.2, "highest_mode_gruneisen_parameter": 0.23, "least_gruneisen_parameter_of_modes_from_50_cm-1": -0.03, "modes": [{"frequency_cm-1": 44, "symmetry": "A2", "allowed_in": "Raman", "gruneisen_parameter": null, "slope_cm-1_per_GPa": null, "kinetic_energy_and_motion": "Cs 86%"}, {"frequency_cm-1": 45, "symmetry": "A1", "allowed_in": "Raman and infrared", "gruneisen_parameter": null, "slope_cm-1_per_GPa": null, "kinetic_energy_and_motion": "Cs 92%"}, {"frequency_cm-1": 57, "symmetry": "B2", "allowed_in": "Raman and infrared", "gruneisen_parameter": 2.1, "slope_cm-1_per_GPa": 3.7, "kinetic_energy_and_motion": "Cs 99%"}, {"frequency_cm-1": 60, "symmetry": "A1", "allowed_in": "Raman and infrared", "gruneisen_parameter": 2.6, "slope_cm-1_per_GPa": 5.0, "kinetic_energy_and_motion": "Cs 98%"}, {"frequency_cm-1": 68, "symmetry": "A2", "allowed_in": "Raman", "gruneisen_parameter": 1.5, "slope_cm-1_per_GPa": 3.2, "kinetic_energy_and_motion": "Cs 80%"}, {"frequency_cm-1": 71, "symmetry": "A1", "allowed_in": "Raman and infrared", "gruneisen_parameter": 2.5, "slope_cm-1_per_GPa": 5.5, "kinetic_energy_and_motion": "Cs 98%"}, {"frequency_cm-1": 74, "symmetry": "B2", "allowed_in": "Raman and infrared", "gruneisen_parameter": 2.3, "slope_cm-1_per_GPa": 5.4, "kinetic_energy_and_motion": "Cs 100%"}, {"frequency_cm-1": 75, "symmetry": "B1", "allowed_in": "Raman and infrared", "gruneisen_parameter": 1.1, "slope_cm-1_per_GPa": 2.7, "kinetic_energy_and_motion": "Cs 83%, O 17%"}, {"frequency_cm-1": 77, "symmetry": "B2", "allowed_in": "Raman and infrared", "gruneisen_parameter": 2.1, "slope_cm-1_per_GPa": 5.2, "kinetic_energy_and_motion": "Cs 99%"}, {"frequency_cm-1": 85, "symmetry": "B2", "allowed_in": "Raman and infrared", "gruneisen_parameter": 3.3, "slope_cm-1_per_GPa": 8.9, "kinetic_energy_and_motion": "O 43%, Cs 30%, V 25%; shifts VO₄ groups"}, {"frequency_cm-1": 94, "symmetry": "A2", "allowed_in": "Raman", "gruneisen_parameter": 2.1, "slope_cm-1_per_GPa": 6.4, "kinetic_energy_and_motion": "O 61%, V 19%, Cs 17%"}, {"frequency_cm-1": 96, "symmetry": "B1", "allowed_in": "Raman and infrared", "gruneisen_parameter": 1.9, "slope_cm-1_per_GPa": 5.8, "kinetic_energy_and_motion": "O 45%, Cs 28%, V 22%; shifts VO₄ groups"}, {"frequency_cm-1": 97, "symmetry": "A1", "allowed_in": "Raman and infrared", "gruneisen_parameter": 3.3, "slope_cm-1_per_GPa": 10.1, "kinetic_energy_and_motion": "O 37%, Cs 33%, V 27%; shifts VO₄ groups"}, {"frequency_cm-1": 111, "symmetry": "A1", "allowed_in": "Raman and infrared", "gruneisen_parameter": 1.9, "slope_cm-1_per_GPa": 6.6, "kinetic_energy_and_motion": "O 57%, V 35%; shifts VO₄ groups"}, {"frequency_cm-1": 118, "symmetry": "B1", "allowed_in": "Raman and infrared", "gruneisen_parameter": 1.3, "slope_cm-1_per_GPa": 5.0, "kinetic_energy_and_motion": "O 83%, Cs 15%; turns VO₄ groups"}, {"frequency_cm-1": 132, "symmetry": "A2", "allowed_in": "Raman", "gruneisen_parameter": 0.8, "slope_cm-1_per_GPa": 3.4, "kinetic_energy_and_motion": "O 81%; turns VO₄ groups"}, {"frequency_cm-1": 134, "symmetry": "B1", "allowed_in": "Raman and infrared", "gruneisen_parameter": 1.3, "slope_cm-1_per_GPa": 5.6, "kinetic_energy_and_motion": "O 91%; turns VO₄ groups"}, {"frequency_cm-1": 161, "symmetry": "B2", "allowed_in": "Raman and infrared", "gruneisen_parameter": 1.1, "slope_cm-1_per_GPa": 5.7, "kinetic_energy_and_motion": "O 55%, V 43%; shifts VO₄ groups"}, {"frequency_cm-1": 164, "symmetry": "A2", "allowed_in": "Raman", "gruneisen_parameter": 0.7, "slope_cm-1_per_GPa": 3.3, "kinetic_energy_and_motion": "O 80%, V 18%; turns VO₄ groups"}, {"frequency_cm-1": 165, "symmetry": "A1", "allowed_in": "Raman and infrared", "gruneisen_parameter": 1.6, "slope_cm-1_per_GPa": 8.4, "kinetic_energy_and_motion": "O 85%; turns VO₄ groups"}, {"frequency_cm-1": 187, "symmetry": "B2", "allowed_in": "Raman and infrared", "gruneisen_parameter": 1.4, "slope_cm-1_per_GPa": 8.2, "kinetic_energy_and_motion": "O 92%; turns VO₄ groups"}, {"frequency_cm-1": 312, "symmetry": "A2", "allowed_in": "Raman", "gruneisen_parameter": 0.09, "slope_cm-1_per_GPa": 0.9, "kinetic_energy_and_motion": "O 94%; bends VO₄ groups"}, {"frequency_cm-1": 318, "symmetry": "B1", "allowed_in": "Raman and infrared", "gruneisen_parameter": 0.06, "slope_cm-1_per_GPa": 0.6, "kinetic_energy_and_motion": "O 97%; bends VO₄ groups"}, {"frequency_cm-1": 322, "symmetry": "B2", "allowed_in": "Raman and infrared", "gruneisen_parameter": 0.85, "slope_cm-1_per_GPa": 8.6, "kinetic_energy_and_motion": "Li 66%, O 28%"}, {"frequency_cm-1": 325, "symmetry": "A1", "allowed_in": "Raman and infrared", "gruneisen_parameter": 1.04, "slope_cm-1_per_GPa": 10.6, "kinetic_energy_and_motion": "Li 64%, O 33%"}, {"frequency_cm-1": 341, "symmetry": "A2", "allowed_in": "Raman", "gruneisen_parameter": 0.16, "slope_cm-1_per_GPa": 1.7, "kinetic_energy_and_motion": "O 79%; bends VO₄ groups"}, {"frequency_cm-1": 341, "symmetry": "A1", "allowed_in": "Raman and infrared", "gruneisen_parameter": 0.47, "slope_cm-1_per_GPa": 5.0, "kinetic_energy_and_motion": "O 82%; bends VO₄ groups"}, {"frequency_cm-1": 357, "symmetry": "B2", "allowed_in": "Raman and infrared", "gruneisen_parameter": 0.31, "slope_cm-1_per_GPa": 3.5, "kinetic_energy_and_motion": "O 76%; bends VO₄ groups"}, {"frequency_cm-1": 361, "symmetry": "A1", "allowed_in": "Raman and infrared", "gruneisen_parameter": -0.03, "slope_cm-1_per_GPa": -0.3, "kinetic_energy_and_motion": "O 64%, V 20%, Li 15%; bends VO₄ groups"}, {"frequency_cm-1": 367, "symmetry": "B2", "allowed_in": "Raman and infrared", "gruneisen_parameter": 0.47, "slope_cm-1_per_GPa": 5.4, "kinetic_energy_and_motion": "O 69%, Li 20%; bends VO₄ groups"}, {"frequency_cm-1": 377, "symmetry": "B1", "allowed_in": "Raman and infrared", "gruneisen_parameter": 0.02, "slope_cm-1_per_GPa": 0.2, "kinetic_energy_and_motion": "O 79%, V 20%; bends VO₄ groups"}, {"frequency_cm-1": 405, "symmetry": "A1", "allowed_in": "Raman and infrared", "gruneisen_parameter": 0.44, "slope_cm-1_per_GPa": 5.6, "kinetic_energy_and_motion": "O 71%, Li 18%; bends VO₄ groups"}, {"frequency_cm-1": 405, "symmetry": "B2", "allowed_in": "Raman and infrared", "gruneisen_parameter": 0.38, "slope_cm-1_per_GPa": 4.8, "kinetic_energy_and_motion": "O 82%; bends VO₄ groups"}, {"frequency_cm-1": 466, "symmetry": "B1", "allowed_in": "Raman and infrared", "gruneisen_parameter": 1.02, "slope_cm-1_per_GPa": 14.8, "kinetic_energy_and_motion": "Li 90%"}, {"frequency_cm-1": 479, "symmetry": "A2", "allowed_in": "Raman", "gruneisen_parameter": 0.95, "slope_cm-1_per_GPa": 14.2, "kinetic_energy_and_motion": "Li 79%"}, {"frequency_cm-1": 499, "symmetry": "B2", "allowed_in": "Raman and infrared", "gruneisen_parameter": 0.6, "slope_cm-1_per_GPa": 9.4, "kinetic_energy_and_motion": "Li 91%"}, {"frequency_cm-1": 502, "symmetry": "A1", "allowed_in": "Raman and infrared", "gruneisen_parameter": 0.74, "slope_cm-1_per_GPa": 11.7, "kinetic_energy_and_motion": "Li 76%, O 18%"}, {"frequency_cm-1": 802, "symmetry": "A1", "allowed_in": "Raman and infrared", "gruneisen_parameter": 0.29, "slope_cm-1_per_GPa": 7.2, "kinetic_energy_and_motion": "O 64%, V 35%; stretches V–O antisymmetrically"}, {"frequency_cm-1": 810, "symmetry": "B2", "allowed_in": "Raman and infrared", "gruneisen_parameter": 0.23, "slope_cm-1_per_GPa": 5.9, "kinetic_energy_and_motion": "O 67%, V 32%; stretches V–O antisymmetrically"}, {"frequency_cm-1": 813, "symmetry": "B1", "allowed_in": "Raman and infrared", "gruneisen_parameter": 0.24, "slope_cm-1_per_GPa": 6.2, "kinetic_energy_and_motion": "O 65%, V 35%; stretches V–O antisymmetrically"}, {"frequency_cm-1": 814, "symmetry": "A1", "allowed_in": "Raman and infrared", "gruneisen_parameter": 0.22, "slope_cm-1_per_GPa": 5.5, "kinetic_energy_and_motion": "O 64%, V 35%; stretches V–O antisymmetrically"}, {"frequency_cm-1": 821, "symmetry": "A2", "allowed_in": "Raman", "gruneisen_parameter": 0.23, "slope_cm-1_per_GPa": 6.0, "kinetic_energy_and_motion": "O 65%, V 35%; stretches V–O antisymmetrically"}, {"frequency_cm-1": 844, "symmetry": "B2", "allowed_in": "Raman and infrared", "gruneisen_parameter": 0.22, "slope_cm-1_per_GPa": 5.9, "kinetic_energy_and_motion": "O 85%; stretches V–O"}, {"frequency_cm-1": 847, "symmetry": "A1", "allowed_in": "Raman and infrared", "gruneisen_parameter": 0.23, "slope_cm-1_per_GPa": 6.0, "kinetic_energy_and_motion": "O 100%; stretches V–O symmetrically"}, {"frequency_cm-1": 873, "symmetry": "B2", "allowed_in": "Raman and infrared", "gruneisen_parameter": 0.23, "slope_cm-1_per_GPa": 6.2, "kinetic_energy_and_motion": "O 77%, V 21%; stretches V–O"}], "bulk_modulus_GPa": 32, "percent_change_of_axes_for_1_percent_of_volume": {"a": 0.21, "b": 0.5, "c": 0.29}}, "structure": {"cell": {"a": 6.029, "b": 12.244, "c": 8.2}, "sites": [["Cs", "4a", 0, 0.0704, 0], ["Cs", "4a", 0, 0.3935, 0.1363], ["Li", "4a", 0, 0.2044, 0.4144], ["V", "4a", 0, 0.2999, 0.6961], ["O", "4a", 0, 0.1629, 0.6508], ["O", "4a", 0, 0.3612, 0.5084], ["O", "8b", 0.2344, 0.3356, 0.8021]], "relaxed_in": "r²SCAN", "starting_structure": "a measured one from the Crystallography Open Database"}, "ground_state": {"method": "r²SCAN", "program": "dft", "energy_above_hull_meV_per_atom": 0, "magnetic_order": "none"}, "notes_on_the_results": {"notes": ["A separate calculation of its harmonic spectrum, by frozen waves, found no imaginary mode at its own wavevectors."]}, "run_times": {"this_property": ["r²SCAN relaxation in a fixed cell, 6 runs (16 atoms, 144 k-points): from 16 s (2 steps) to 45 s (6 steps) on 16 vCPUs (AMD EPYC), summing to 2.6 min.", "r²SCAN DFPT Γ-point phonons with their ground state, 3 runs (16 atoms, 45 k-points): 45 to 71 s each on 16 vCPUs (Intel Xeon), summing to 2.7 min.", "Together these used 84 vCPU-minutes."]}}